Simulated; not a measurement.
{"formula": "TaSe2", "space_group": "P-1", "property": "electric field gradients and quadrupole couplings", "method": {"name": "r²SCAN+rVV10", "program": "dft", "known_error": "In our tests on 74 crystals, 83 quadrupole couplings of various elements lay typically 10% from the measured ones, and within 25% four times in five, though small ones can be far off."}, "notes": ["The gradients are for atoms at rest. Vzz is the tensor's principal value of largest size. A coupling is the size of eQVzz/h, for the isotope's tabulated quadrupole moment Q (Stone, IAEA, INDC(NDS)-0833, 2021). A site's number counts its element's sites in the structure's order.", "Spin–orbit coupling is left out, which can move the gradients at and beside Ta. In our tests it moved some heavy elements' by next to nothing, and Bi's in Bi₂Se₃ by over half."], "caution": "Some of these results are doubtful; see the notes after them.", "structure": {"cell": {"a": 8.769, "b": 9.452, "c": 11.206, "alpha": 74.44, "beta": 76.96, "gamma": 87.2}, "sites": [["Ta", "1a", 0, 0, 0], ["Ta", "2i", 0.0697, 0.2134, 0.7163], ["Ta", "2i", 0.1509, 0.4866, 0.3619], ["Ta", "2i", 0.2137, 0.7168, 0.0699], ["Ta", "2i", 0.2825, 0.9297, 0.7864], ["Ta", "2i", 0.3606, 0.1507, 0.4864], ["Ta", "2i", 0.4877, 0.3621, 0.1519], ["Se", "2i", 0.0061, 0.0574, 0.2173], ["Se", "2i", 0.079, 0.2811, 0.9187], ["Se", "2i", 0.0838, 0.1944, 0.4769], ["Se", "2i", 0.1401, 0.4984, 0.6021], ["Se", "2i", 0.1776, 0.4221, 0.1598], ["Se", "2i", 0.2266, 0.7526, 0.2925], ["Se", "2i", 0.2245, 0.6449, 0.8569], ["Se", "2i", 0.3035, 0.9834, 0.9927], ["Se", "2i", 0.3239, 0.8786, 0.5565], ["Se", "2i", 0.3753, 0.2049, 0.6902], ["Se", "2i", 0.4039, 0.1045, 0.2509], ["Se", "2i", 0.4454, 0.4263, 0.3714], ["Se", "2i", 0.4832, 0.3429, 0.9349]], "relaxed_in": "r²SCAN+rVV10", "starting_structure": "a calculated one from the Materials Project"}, "values": {"sites": {"Ta1": {"Vzz_1e21_V_per_m2": -8.86, "asymmetry": 0.18, "Vzz_axis": "at 47° to its shortest bond (to Se)", "isotope": "181Ta", "quadrupole_coupling_size_MHz": 679, "highest_NQR_line_MHz": 145}, "Ta2": {"Vzz_1e21_V_per_m2": -15.4, "asymmetry": 0.33, "Vzz_axis": "at 51° to its shortest bond (to Se)", "isotope": "181Ta", "quadrupole_coupling_size_MHz": 1183, "highest_NQR_line_MHz": 251}, "Ta3": {"Vzz_1e21_V_per_m2": -15.5, "asymmetry": 0.38, "Vzz_axis": "at 55° to its shortest bond (to Se)", "isotope": "181Ta", "quadrupole_coupling_size_MHz": 1187, "highest_NQR_line_MHz": 251}, "Ta4": {"Vzz_1e21_V_per_m2": -15.2, "asymmetry": 0.22, "Vzz_axis": "at 48° to its shortest bond (to Se)", "isotope": "181Ta", "quadrupole_coupling_size_MHz": 1167, "highest_NQR_line_MHz": 249}, "Ta5": {"Vzz_1e21_V_per_m2": -15.3, "asymmetry": 0.26, "Vzz_axis": "at 49° to its shortest bond (to Se)", "isotope": "181Ta", "quadrupole_coupling_size_MHz": 1175, "highest_NQR_line_MHz": 250}, "Ta6": {"Vzz_1e21_V_per_m2": -15.6, "asymmetry": 0.26, "Vzz_axis": "at 56° to its shortest bond (to Se)", "isotope": "181Ta", "quadrupole_coupling_size_MHz": 1196, "highest_NQR_line_MHz": 254}, "Ta7": {"Vzz_1e21_V_per_m2": -15.8, "asymmetry": 0.31, "Vzz_axis": "at 55° to its shortest bond (to Se)", "isotope": "181Ta", "quadrupole_coupling_size_MHz": 1214, "highest_NQR_line_MHz": 258}, "Se1": {"Vzz_1e21_V_per_m2": 8.38, "asymmetry": 0.93}, "Se2": {"Vzz_1e21_V_per_m2": 8.21, "asymmetry": 0.91}, "Se3": {"Vzz_1e21_V_per_m2": -10.4, "asymmetry": 0.51}, "Se4": {"Vzz_1e21_V_per_m2": 6.35, "asymmetry": 0.9}, "Se5": {"Vzz_1e21_V_per_m2": -10.2, "asymmetry": 0.49}, "Se6": {"Vzz_1e21_V_per_m2": -9.44, "asymmetry": 0.59}, "Se7": {"Vzz_1e21_V_per_m2": -9.44, "asymmetry": 0.59}, "Se8": {"Vzz_1e21_V_per_m2": 8.12, "asymmetry": 0.89}, "Se9": {"Vzz_1e21_V_per_m2": 6.55, "asymmetry": 0.82}, "Se10": {"Vzz_1e21_V_per_m2": -9.27, "asymmetry": 0.62}, "Se11": {"Vzz_1e21_V_per_m2": -10.0, "asymmetry": 0.51}, "Se12": {"Vzz_1e21_V_per_m2": -2.61, "asymmetry": 0.11}, "Se13": {"Vzz_1e21_V_per_m2": 6.06, "asymmetry": 0.84}}}, "ground_state": {"method": "r²SCAN+rVV10", "program": "dft", "energy_above_hull_meV_per_atom": 8, "magnetic_order": "none"}, "notes_on_the_results": {"notes": ["By Löwdin's projections, Ta3's d orbitals hold 3.75 electrons, and dxy + dx²−y² − (dxz + dyz)/2 − dz² is −0.07, with z along the axis of Vzz; Ta6's d orbitals hold 3.75 electrons, and dxy + dx²−y² − (dxz + dyz)/2 − dz² is −0.07, with z along the axis of Vzz; Ta7's d orbitals hold 3.75 electrons, and dxy + dx²−y² − (dxz + dyz)/2 − dz² is −0.08, with z along the axis of Vzz. These counts move charge from anions to cations, so they compare only between sites with like neighbours, and to about 0.03 electron. A positive imbalance makes Vzz more positive, but uneven p orbitals, which aren't counted, often outweigh it.", "At Se1, Se2, Se3, Se4, Se5, Se6, Se7, Se8, Se9, Se10, Se11, Se12 and Se13, a coarser mesh of k-points may change the gradient by up to a quarter, or by 0.04 × 10²¹ V/m² where it is small.", "Where the asymmetry is near 1, Vzz's sign and axis say little.", "The remaining notes are on the crystal's structure and ground state.", "The crystal lies 8 meV per atom above another structure of this formula, a measured one (COD 2310532) in space group P6_3/mmc."]}, "run_times": {"this_property": ["r²SCAN+rVV10 single point with electric field gradients, 2 runs (39 atoms): 1.7 min (75 k-points) and 2.9 min (120 k-points) on 16 vCPUs (AMD EPYC).", "r²SCAN+rVV10 single point (39 atoms, 120 k-points): 4.0 min on 16 vCPUs (AMD EPYC).", "Together these used 2.3 vCPU-hours."]}}